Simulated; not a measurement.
{"formula": "Ti2MnCoIr2Ga2", "space_group": "P-4m2", "property": "magnetocrystalline anisotropy and orbital moments", "method": {"name": "r²SCAN with spin–orbit coupling, in the projected form, by second variation, summed by tetrahedra", "program": "dft", "known_error": "On 20 ferromagnetic metals in our tests, given their measured structures and orders, it had the measured easy direction for 16 and the anisotropy constant within a factor of two for 10, but another order can reverse its sign. r²SCAN has no unique form for spins that can tilt. On 60 random magnets with small cells, in the DFT code but with smearing, older PAW data and coarser k-meshes, the spin–orbit part in its multicollinear form, which we trust less, differed from the projected form's by a median of 21%, and had the other sign for 6. In the projected form, second variation came within 10% of self-consistent runs for 56 of the 58 of those that had both."}, "notes": ["In the calculated order, spins are parallel out to 4.25 Å, and opposed in all of the Co–Mn pairs at 4.31 Å and in none of the Co–Co pairs at 6.01 Å. The real crystal's pattern can be another.", "With so heavy an element, second variation can be a third off a self-consistent result.", "The anisotropy is for 0 K, and includes the dipolar energy. We haven't tested the orbital moments against measurements.", "An element's sites are numbered as they come in the structure.", "The remaining notes are on the crystal's structure and ground state.", "r²SCAN puts the magnetic metals Cr, Fe and Co too low in energy beside many of their compounds, so one that has been made can seem unstable, most of all where that element is among its competing phases.", "r²SCAN can give a metal moments that are too large, or that the real one lacks, and can choose the wrong order."], "values": {"anisotropy_constant_MJ_per_m3": -1.69, "anisotropy_energy_meV_per_magnetic_atom": -0.59, "easy_plane_at_right_angles_to": "c", "direction_is_clear_of_the_k_point_error": true, "spin_magnetisation_T": 0.19, "orbital_moments_μB": {"spins along c": {"Ti": -0.01, "Mn": 0.044, "Co": 0.032, "Ir1": 0.025}, "spins along a": {"Ti": -0.016, "Mn": 0.035, "Co": 0.035, "Ir1": 0.015}}}, "structure": {"cell": {"a": 4.247, "c": 6.192}, "sites": [["Ti", "2g", 0, 0.5, 0.2595], ["Mn", "1a", 0, 0, 0], ["Co", "1c", 0.5, 0.5, 0.5], ["Ir", "1b", 0.5, 0.5, 0], ["Ir", "1d", 0, 0, 0.5], ["Ga", "2g", 0, 0.5, 0.7428]], "relaxed_in": "r²SCAN", "starting_structure": "a calculated one from the Open Quantum Materials Database"}, "ground_state": {"method": "r²SCAN", "program": "dft", "energy_above_hull_meV_per_atom": 17, "magnetic_order": "ferrimagnetic"}, "notes_on_the_results": {"notes": ["Spin–orbit coupling is added to the collinear state by second variation. In r²SCAN the spin moments within atomic spheres are Ti −0.14, Mn 3.60, Co −1.64, Ir1 0.11 μB. The magnetic atoms are taken to be those of Mn and Co.", "The spins lie in the plane at right angles to c. Along c they cost 0.59 meV per magnetic atom more, so K = −1.69 MJ/m³, to within about 0.09 from the k-points and how they are summed.", "In meV per magnetic atom, the energy along a less that along c is made of −0.63 from spin–orbit coupling in second variation with smearing, +0.07 from removing the smearing and −0.02 from the dipolar fields between the atoms (without a sample's shape). Half the change in each element's spin–orbit energy is Ti −0.01, Mn −0.01, Co +0.01, Ir −0.60, Ga +0.02. That splits what two elements cause together equally between them, and would add up to the first part if second order were exact.", "Orbital moments are means over a site's atoms, projected on orthogonalised (Löwdin) atomic orbitals, in second variation, and positive where parallel to the atom's spin.", "The anisotropy field 2|K|/M would be 22.4 T, but no field, magnetic hardness or energy product is given as a value where μ₀M is under 0.2 T.", "The dipolar part is summed over the spin density of the run without spin–orbit coupling. It leaves out each atom's field on itself, taking an atom to be all the points that lie nearest to it.", "In its projected form, r²SCAN sees the spin density only along the direction that is being tested, so a tilt of the spins away from that direction has no exchange field.", "The finest k-mesh has 3,456 points. The directions' energies are summed on it by tetrahedra, which have no smearing but converge more slowly with the k-mesh. The density, the spin and orbital moments and the elements' shares have a Gaussian smearing of 0.1 eV. The PAW data and the cutoff, of 627 eV, are the defaults of the DFT code."]}, "run_times": {"this_property": ["r²SCAN single point (8 atoms, 432 k-points, spin-polarised): 33 s on 4 vCPUs (Intel Xeon).", "NumPy and SciPy, dipolar sum over the spin density: 4 s on 4 vCPUs (Intel Xeon).", "r²SCAN single point with force-theorem magnetic anisotropy, continued from the converged state (8 atoms, 432 k-points, 3,456-point k-mesh for the non-self-consistent bands, spin-polarised): 5.8 min on 4 vCPUs (Intel Xeon).", "Together these used 25 vCPU-minutes."]}}